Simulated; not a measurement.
{"formula": "ZnIn2Ga8", "space_group": "P4/mmm", "property": "relaxed structure and formation energy", "method": {"name": "r²SCAN", "program": "dft", "known_error": "On alloys and other crystals with few anions or none in our tests, it missed measured formation enthalpies by 0.05 eV per atom and volumes by 1.5% on average. Its competing phases and elements may have used any of our builds. Put on one zero, their energies agreed within 0.13 meV per atom in nine of ten, but about one magnetic run in fifty ended in another state."}, "notes": ["The hull is built from a list of measured and predicted phases of these elements, in the same method. Most of those were relaxed by a learned potential and then loosely by DFT, which in a few left the potential's cell as it was.", "The states at the Fermi level are averaged over about 0.1 eV.", "A label such as Ga1 counts that element's sites, in the structure's order.", "The formation energy is relative to hcp Zn, tetragonal In and α-Ga.", "Our list of phases has no other structure of this formula, so none was compared."], "caution": "Some of these results are doubtful; see the notes after them.", "structure": {"cell": {"a": 3.941, "c": 14.119}, "sites": [["Zn", "1a", 0, 0, 0], ["In", "2g", 0, 0, 0.3337], ["Ga", "2e", 0, 0.5, 0.5], ["Ga", "2h", 0.5, 0.5, 0.2559], ["Ga", "4i", 0, 0.5, 0.1211]], "relaxed_in": "r²SCAN", "before_relaxation": {"source": "a calculated one from the Alexandria database", "space_group": "P4/mmm", "cell": {"a": 4.157, "c": 13.11}, "sites": [["Zn", "1a", 0, 0, 0], ["In", "2g", 0, 0, 0.3214], ["Ga", "2e", 0, 0.5, 0.5], ["Ga", "2h", 0.5, 0.5, 0.2881], ["Ga", "4i", 0, 0.5, 0.1298]]}}, "values": {"formation_energy_eV_per_atom": 0.099, "energy_above_hull_meV_per_atom": 103, "cohesive_energy_eV_per_atom": 2.54, "band_gap_eV": 0.0, "states_at_fermi_level_per_eV_per_atom": 0.37, "unenhanced_sommerfeld_coefficient_mJ_per_K2_per_mol_of_atoms": 0.88, "density_g_per_cm3": 6.46, "volume_Å3_per_atom": 19.93, "magnetic_order": "none", "dimensions_of_bonding": 3, "is_polar": false, "nearest_neighbours_Å": {"Zn–Ga": 2.61, "Ga–Ga": 2.74, "In–Ga": 3.0}, "neighbours": {"Zn": "8 Ga at 2.61 Å [cube]", "In": "8 Ga (4 at 3.00 and 4 at 3.07 Å)", "Ga1": "4 Ga at 2.79 Å and 4 In at 3.07 Å", "Ga2": "4 Ga at 2.74 Å and 4 In at 3.00 Å", "Ga3": "2 Zn at 2.61 Å and 6 Ga (2 at 2.74 and 4 at 2.79 Å)"}, "shortest_distances_of_other_pairs_Å": {"Zn–Zn": 3.94, "In–In": 3.94}, "lowest_mixture_of_other_formulas": [{"formula": "Ga", "share_of_atoms": 0.727}, {"formula": "ZnIn2", "space_group": "Fm-3m", "share_of_atoms": 0.273, "formation_energy_eV_per_atom": -0.011, "structure_is_from": "Alexandria"}], "energy_above_that_mixture_meV_per_atom": 103}, "notes_on_the_results": {"notes": ["DFT reaches this structure both by itself and after a learned potential has taken the relaxation's first steps. No distortion of lower symmetry was looked for, except any that an order of spins or orbitals brings, so the crystal may be unstable against one.", "The crystal's relaxation moved far from the starting structure.", "No lower state came from starting with parallel or opposed spins."]}, "run_times": {"relaxation_and_ground_state": ["The learned potential PET-MAD, first guess at the structure, which DFT may not use (11 atoms): 14 s on 4 vCPUs (AMD EPYC).", "r²SCAN single point, 9 runs (11 atoms): from 9 s (50 k-points, spin-polarised) to 16 s (392 k-points) on 4 vCPUs (AMD EPYC), summing to 98 s.", "r²SCAN single point, 4 runs (spin-polarised, light settings): from 10 s (11 atoms, 243 k-points) to 19 s (22 atoms, 128 k-points) on 16 vCPUs, summing to 53 s.", "r²SCAN relaxation, 2 runs (11 atoms): 10 s (196 k-points, 5 steps) and 15 s (392 k-points, 6 steps) on 16 vCPUs (AMD EPYC).", "r²SCAN relaxation, 2 runs (11 atoms, 64 k-points): 9 s (2 steps) and 17 s (7 steps) on 4 vCPUs (AMD EPYC).", "r²SCAN single point with band energies (11 atoms, 196 k-points, bands at 123 k-points): 9 s on 16 vCPUs (AMD EPYC).", "Together these used 32 vCPU-minutes."]}}